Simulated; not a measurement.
{"step": "Al(CH3)3* → Al(CH3)2* + CH3*", "covered_by": "F*, 10 in the cell, or 9.8 a nm²", "face": "IrAl(110)", "about": "Part of a network of reactions for the thermal atomic layer deposition of IrAl on itself. The slab was cut from the crystal at rev-vdW-DF2's lattice (a = 3.006 Å), and is 6.5 Å thick, with its lowest 50% of atoms held and Al and Ir outermost. In rev-vdW-DF2 it had the lowest surface energy, by only 1 to 3%, of 8 endings of 5 low-index faces that aren't polar, each in its smallest cell, at chemical potentials midway between those of the film's equilibria with its two neighbouring solids. In rev-vdW-DF2's tests of this slab with Cl, CO and an adatom, a finer k-mesh than the energies' moved an energy of adsorption by up to 0.04 eV (2.2%), a wider cell (where the site was the same) by 0.02 eV (1.0%), and more held layers by 0.08 eV (4.1%), where the percentages are of those energies' mean size.", "method": "Plane-wave PAW DFT in our DFT code. rev-vdW-DF2 made the structures and vibrations, from starts that learned potentials proposed, and r²SCAN+rVV10, optB88-vdW and RPBE are single points on those structures. optB88-vdW is close kin to rev-vdW-DF2, so their agreement shows little. RPBE has no dispersion, so it binds large fragments too weakly, to the slab and to each other. A star marks what is adsorbed. Energies are electronic, with no zero-point energy unless they say so. PET-MAD ran with D3 dispersion. The slab is Al32Ir32, with its lowest 32 atoms held, in a cell of 1.02 nm² by 25 Å, with a dipole correction. Its k-mesh is 2×2 shifted for structures and 3×3 for energies, which are extrapolated from a Gaussian smearing of 0.2 eV. Each energy had a search for lower electronic states. rev-vdW-DF2's also tested for a magnet, and the other methods have spin only where it found one. In a bond or a structure the slab's atoms are marked (s) and the layer's (l), and z is from the slab's highest atom under the layer alone. Atoms count as bonded within 1.22 times the sum of their covalent radii plus 0.1 Å, and hollows of different stacking aren't told apart. Wavenumbers are with the slab held still, so by the reduced mass the stretch of a bond to one of its atoms is too low, by up to about half where that atom is much the lighter. The layer is held still too, so the stretch of a heavy atom's bond to one of its light atoms can be several times too low. The layer's copies are spectators, and whatever the equation names is added to them. Every structure has that same count, which stay whole on the slab but are arranged anew, and its energy is taken against the layer alone, as its own search arranged it, which needn't be the lowest way. What is added can squeeze the spectators into the rest of a small cell, which can cost more than on a wide face at this coverage. Only a metal atom that is added, bare or in a complex, may bond to spectators, and not if one of its ligands is their like. Any other bond to one counts as another species, and so as another step. Whether such a layer would form, or last at a process's temperature, isn't tested here. Each reactant and product is at its lowest found, in a cell of its own with the whole layer. But Al(CH3)3* was sought by landing the free molecule, so a lower form may lie behind a barrier. A path may pass through such a form, and the values still count from the given one.", "the_layer_alone_in_rev-vdW-DF2": {"copies_by_their_bonds": {"F to 1 Al": 4, "F to 2 Al and 1 Ir": 2, "F to 1 Al and 1 Ir": 2, "F to 2 Al": 2}, "it_rebuilds_the_face": "It moves atoms of the slab by up to about 1.5 Å."}, "search": "The learned potential PET-MAD began 18 scans and 40 guesses with the bonds half made, tried tops in 96 further arrangements of the spectators, and refined the lowest. DFT tried 3 of its lowest paths, and a lower one may exist. Moves between sites, of the spectators too, are taken to be faster than the step.", "known_errors": ["Against 15 barriers of small molecules on Ru, Rh, Ir and NiAl, derived from measurements (three are those of functionals that match molecular beams, one of them RPBE), the mean absolute error was 0.41 eV (46% of the mean size) in rev-vdW-DF2, 0.50 (55%) in r²SCAN+rVV10, 0.35 (39%) in optB88-vdW and 0.16 (18%) in RPBE. On average rev-vdW-DF2 put the 7 from the gas 0.56 eV (77%) too low, the 5 splittings on the surface 0.29 eV (31%) too low and the 3 recombinations 0.28 eV (22%) too high. In rev-vdW-DF2, 29 differences between them of over 0.2 eV (0.87 on average) were 58% off, and 86% had the right sign. So rev-vdW-DF2 missed our pass mark (0.2 eV and 25%, with differences under 50% off and 85% right in sign). RPBE met it. Trends between faces are barely tested. No measured case had a halogen, a precursor or a large ligand, or was on Mo or a silicide.", "In all 26 whole reactions that were checked against tabulated enthalpies (of metal halides, carbonyls and RuO₄), all four methods put the way from the gaseous precursor to the film too far uphill, by a mean 1.6 to 1.9 eV a molecule (47% to 57% of the mean size). Their spread doesn't show this error, and how it's shared among the steps is unknown.", "That check is of clean faces. Among spectators only two values were checked, water's binding among O on Ru and CO's barrier to burning among O on Rh (with 0.44 of a layer, against the measured 0.5), and the mean absolute error was 0.18 eV (20% of the mean size) in rev-vdW-DF2, 0.33 (37%) in r²SCAN+rVV10, 0.18 (21%) in optB88-vdW and 0.27 (30%) in RPBE. These are too few for a pass.", "A lower arrangement may exist. A fragment that is no step's reactant has seldom had such a start.", "Of 161 random states and tops on covered faces, a search twice as long from another seed found one lower by over 0.1 eV for 29 (18%), by 1.12 eV at most, and only a higher one for 25. It found one for 1 of the 2 that had none.", "In 14 random cases with no spin in the narrower cells, VASP's r²SCAN+rVV10 gave the saddles' heights over their two ends within 0.008 eV of this program's on average (1.0% of their mean size), and 0.04 eV at worst."], "outcome": "The top is a saddle that was converged on DFT's forces, with a negative curvature along its mode. DFT relaxations from its two sides gave the structures before and after it. Those could stop at 0.05 eV/Å, so either may be a shelf and no true minimum. The Al–C distance is already 2.80 Å in the minimum before this saddle, which is past what counts as a bond. ", "top_above_the_reactants_eV": {"covered": {"rev-vdW-DF2": 0.15, "r²SCAN+rVV10": 0.2, "optB88-vdW": 0.12, "RPBE": 0.15, "range": "0.08 eV, 52% of their mean size (0.08 eV without RPBE)"}}, "top_above_the_free_molecule_eV": {"covered": {"rev-vdW-DF2": -2.41, "r²SCAN+rVV10": -2.89, "optB88-vdW": -2.27, "RPBE": -0.77, "range": "2.12 eV, 102% of their mean size (0.62 eV without RPBE)", "signs": "agree"}, "clean": {"rev-vdW-DF2": -1.81, "r²SCAN+rVV10": -2.07, "optB88-vdW": -1.77, "RPBE": -0.77}}, "top_above_the_products_eV": {"covered": {"rev-vdW-DF2": 0.7, "r²SCAN+rVV10": 0.54, "optB88-vdW": 0.99, "RPBE": 1.4, "range": "0.86 eV, 95% of their mean size (0.45 eV without RPBE)"}, "clean": {"rev-vdW-DF2": 0.26, "r²SCAN+rVV10": 0.34, "optB88-vdW": 0.17, "RPBE": 0.28}}, "reaction_energy_eV": {"covered": {"rev-vdW-DF2": -0.54, "r²SCAN+rVV10": -0.34, "optB88-vdW": -0.86, "RPBE": -1.25, "range": "0.91 eV, 122% of their mean size (0.52 eV without RPBE)", "signs": "agree"}}, "rise_of_the_top_from_the_clean_face_eV": {"rev-vdW-DF2": -0.6, "r²SCAN+rVV10": -0.83, "optB88-vdW": -0.5, "RPBE": 0.0, "range": "0.83 eV, 172% of their mean size (0.33 eV without RPBE)", "signs": "too near zero to tell"}, "entrance": "PET-MAD pressed the molecule through the layer onto the slab and lifted it off in several ways, and DFT relaxed only the highest point of the lowest one or two, with the height of its centre held and springs that keep its bonds from stretching far, which can raise it. A point whose layer then moved by over 0.8 Å is passed over, so the easiest way in may be lower. It lay 3.8 Å from the slab, and at -0.25 eV against the free molecule in rev-vdW-DF2. So no clear barrier over the gas was seen, but the potential may hide one further in.", "rates": {"about": "By transition-state theory, at kT/h over the highest in free energy of the top and the two sides, with no tunnelling, diffusion or count of equivalent paths. Where two fragments meet, a constant is per site, and is to be multiplied by both coverages. The adsorbate's atoms vibrate harmonically on a rigid slab, with imaginary modes and those under 50 cm⁻¹ raised to that, which understates the entropy of what is loosely bound. They leave out the layer's own vibrations and the entropy of its arrangements.", "°C": [200, 300, 400], "forward": {"rev-vdW-DF2_zero_point_change_to_the_top_eV": -0.06, "rev-vdW-DF2_prefactor_over_the_top_at_300_°C_per_s": "3.7e+12", "log10_rate_constant_per_s": {"rev-vdW-DF2": [11.5, 11.7, 11.9], "r²SCAN+rVV10": [11.0, 11.3, 11.5], "optB88-vdW": [11.8, 12.0, 12.1], "RPBE": [11.6, 11.8, 11.9], "range": [0.8, 0.7, 0.6], "range_without_RPBE": [0.8, 0.7, 0.6]}}, "backward": {"rev-vdW-DF2_zero_point_change_to_the_top_eV": 0.01, "rev-vdW-DF2_prefactor_over_the_top_at_300_°C_per_s": "1.6e+11", "log10_rate_constant_per_s": {"rev-vdW-DF2": [3.8, 5.1, 5.9], "r²SCAN+rVV10": [5.4, 6.4, 7.1], "optB88-vdW": [0.7, 2.5, 3.8], "RPBE": [-3.7, -1.1, 0.7], "range": [9.1, 7.5, 6.4], "range_without_RPBE": [4.7, 3.9, 3.3]}}, "from_the_gas": {"about": "Of an ideal gas that is trapped at every collision, and then either leaves or takes this step, on 15 sites a nm². It assumes a free way to where the path begins, which may be a ready hole in the layer, so the real chance may be orders of magnitude lower.", "collisions_per_site_and_s_at_10_Pa": [9500.0, 8600.0, 8000.0], "log10_chance_per_collision_if_the_way_in_is_free": {"rev-vdW-DF2": [0.0, 0.0, 0.0], "r²SCAN+rVV10": [0.0, 0.0, 0.0], "optB88-vdW": [0.0, 0.0, 0.0], "RPBE": [-0.5, -1.5, -2.3], "range": [0.5, 1.5, 2.3], "range_without_RPBE": [0.0, 0.0, 0.0]}}}, "in_rev-vdW-DF2": {"apart": {"Al(CH3)3*": "Al to 2 Al and 2 Ir; C to 1 Ir (×2); Al to a spectator's F (×2)", "Al(CH3)2*": "no bond to the slab; Al to a spectator's F (×2)", "CH3*": "C to 1 Al and 1 Ir; H to 1 Al"}, "along_the_path": {"before": {"eV_against_the_top_on_the_structures_mesh": -0.21, "parting_Al1–C6_Å": 2.8, "bonded": "Al to 2 Al and 2 Ir; C to 1 Ir; C to 2 Ir; H to 1 Ir; Al to a spectator's F (×2)"}, "top": {"eV_against_the_top_on_the_structures_mesh": 0.0, "parting_Al1–C6_Å": 3.25, "bonded": "Al to 2 Al and 2 Ir; C to 1 Ir; C to 1 Al and 2 Ir; Al to a spectator's F (×2)"}, "after": {"eV_against_the_top_on_the_structures_mesh": -0.32, "parting_Al1–C6_Å": 3.97, "bonded": "Al to 2 Al and 2 Ir; C to 1 Ir (×2); Al to a spectator's F (×2)"}}, "at_the_top": {"bonds_to_the_slab_Å": {"Al1–Ir(s)": [2.78, 2.86], "Al1–Al(s)": [2.84, 2.98], "C2–Ir(s)": [2.26], "C6–Ir(s)": [2.32, 2.5], "C6–Al(s)": [2.47]}, "own_bonds_Å": {"Al1–C2": 2.18, "Al1–C10": 1.95}, "bader_charge_e": 1.17, "bader_charges_e": {"Al1": 2.33, "C2": -0.53, "C6": -0.46, "C10": -0.7}, "work_function_eV": {"the_layer_alone": 6.72, "with_it": 6.26}, "wavenumbers_cm-1": "305i 92 114 164 180 207 250 253 309 316 335 341 345 383 453 638 660 678 712 748 784 1174 1201 1233 1314 1388 1395 1408 1412 1469 2808 2877 2936 2949 2961 2970 3004 3029 3050", "to_the_nearest_spectators_Å": ["Al1–F(l) 1.89", "Al1–F(l) 1.90", "H9–F(l) 2.15"], "structure_Å": "Al1 0.00 0.00 0.87; C2 -1.30 -1.75 0.83; H3 -0.47 -2.03 1.51; H4 -1.95 -0.98 1.29; H5 -1.93 -2.65 0.90; C6 1.68 2.75 0.44; H7 2.61 3.24 0.81; H8 1.80 1.78 0.94; H9 0.84 3.26 0.93; C10 0.24 0.63 2.70; H11 -0.26 1.60 2.88; H12 -0.20 -0.10 3.40; H13 1.30 0.73 2.96; Al(s) -1.61 1.18 -1.35; Al(s) 1.76 -1.22 -1.00; Ir(s) -0.80 -1.46 -1.36; Ir(s) 1.12 1.23 -1.46; Al(s) 0.21 3.84 -1.22; Ir(s) 2.75 3.46 -1.49; F(l) -1.45 1.14 0.44; F(l) 1.60 -1.02 0.79; F(l) -1.07 3.54 -0.02"}}, "notes": ["Al(CH3)2* is bound differently on the clean face (Al to 2 Al and 2 Ir; C to 1 Ir), so the two faces' values are of unlike states.", "The clean face's top is no saddle."], "doubts": ["Some of these results are doubtful; see the notes after them."], "notes_on_the_results": {"doubts": ["Al(CH3)3*, with the layer, moves an atom of the slab by about 1.41 Å, so it doesn't simply lie on the face as that was cut.", "In rev-vdW-DF2 2 of 5 starts of Al(CH3)3* didn't stay as they were. The lowest of those became Al(CH3)2* + CH3*, 0.03 eV below the given state, which may be short-lived.", "On PET-MAD 28 of 112 starts of Al(CH3)3* broke up, so it may split where it reaches the slab, as most of those starts put it in a ready hole in the layer. Its state is only the lowest that stayed whole.", "Al(CH3)2*, with the layer, moves an atom of the slab by about 1.46 Å, so it doesn't simply lie on the face as that was cut.", "In rev-vdW-DF2 4 of 5 starts of Al(CH3)2* didn't stay as they were. The lowest of those became Al(CH3)* + CH3*, 0.93 eV below the given state, which may be short-lived.", "CH3*, with the layer, moves an atom of the slab by about 1.55 Å, so it doesn't simply lie on the face as that was cut.", "In rev-vdW-DF2 4 of 5 starts of CH3* didn't stay as they were. The lowest of those moved an atom of the surface by 2.1 Å, 0.36 eV below the given state, which may be short-lived.", "The top, with the layer, moves an atom of the slab by about 1.45 Å, so it doesn't simply lie on the face as that was cut."]}, "run_times": ["a search for a fragment's layers with the learned potential PET-MAD (84 atoms): 1,885 s on 16 vCPUs (AMD EPYC).", "anneals by molecular dynamics, and relaxations with a learned potential, and not DFT (74 atoms): 93 s on one shared H100.", "relaxations with a learned potential, and not DFT (74 atoms): 2 s on one shared H100.", "rev-vdW-DF2 relaxation of a slab in our DFT code, 5 runs (74 atoms): 43 to 102 s each on 16 vCPUs (AMD EPYC).", "rev-vdW-DF2 single point on a slab in our DFT code, with a search for lower electronic states, 4 runs (74 to 87 atoms): 24 to 481 s each on 16 vCPUs (AMD EPYC, Intel Xeon).", "a search for a fragment's poses with the learned potential PET-MAD (77 atoms): 707 s on 16 vCPUs (Intel Xeon).", "a search for a step's saddles with the learned potential PET-MAD, 2 runs (77 to 87 atoms): 745 to 2,539 s each on 16 vCPUs (AMD EPYC, Intel Xeon).", "a search for a fragment's poses among spectators with the learned potential PET-MAD (87 atoms): 1,859 s on 16 vCPUs (Intel Xeon).", "rev-vdW-DF2 search for a saddle and its ends in our DFT code, with the learned potential PET-MAD choosing the steps, 4 runs (87 atoms): 253 to 1,105 s each on 16 vCPUs (AMD EPYC, Intel Xeon).", "r²SCAN+rVV10 single point on a slab in our DFT code, with a search for lower electronic states, 2 runs (74 to 87 atoms): 102 to 118 s each on 16 vCPUs (AMD EPYC).", "optB88-vdW single point on a slab in our DFT code, with a search for lower electronic states, 2 runs (74 to 87 atoms): 34 to 39 s each on 16 vCPUs (AMD EPYC).", "RPBE single point on a slab in our DFT code, with a search for lower electronic states, 2 runs (74 to 87 atoms): 33 to 73 s each on 16 vCPUs (AMD EPYC, Intel Xeon).", "rev-vdW-DF2 force constants of an adsorbate by finite differences in our DFT code, 3 runs (87 atoms): 299 to 564 s each on 16 vCPUs (AMD EPYC, Intel Xeon)."]}